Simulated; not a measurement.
{"formula": "CaLaRh2In4", "space_group": "Amm2", "property": "orbital make-up of the electronic states", "method": {"name": "r²SCAN, with Löwdin's projections of the states", "program": "our DFT code", "known_error": "In our tests on 61 crystals, our DFT code and VASP agreed within 0.05 eV on a centre and 1 point on a share nine times in ten, but another choice of orbitals often changes a share by 10 to 60% of itself, and typically moves a centre by 0.1 eV, or by 0.3 for an early metal's d and 0.7 for a metal's p."}, "notes": ["Our DFT code projects the states on free atoms' orbitals, made orthogonal by Löwdin's method, and our own script averages over energy, so counts and shares are approximate.", "A shell's centre is the mean energy of the middle 80% of its filled states, over all its element's atoms, and its marks are the means around their 10% and 90% points. Its count includes its share of the bonds, so a formally empty shell has one too.", "Energies are from the Fermi level, and states are counted down to −12 eV, or −17 for La 5d, In 5s and In 5p. A shell may have gaps between its marks, so its centre is a mean and needn't be a level. Weight in a distant band can pull a mark far out, and the centre too.", "Densities of states are of both spins, and are converged to about 5%, except beside narrow peaks and in dips. Those at the Fermi level are averaged over about 0.1 eV, so beside a steep edge they take in its tail.", "The rest of the states lies in shells that aren't named, such as most elements' outer s, or in no orbital, as between the atoms. Most metals' empty p shells aren't projected on, so their neighbours' counts and shares take in part of that weight.", "The empty d shell of Ca is projected on for the shares, and not for the counts.", "The d shells of Ca and La are wide enough to take in part of the neighbours' states, so their weight in the filled states and at the Fermi level can be too high.", "The f shell of La is empty in the free atom, so its count is mixed in from other states, and its weight in the filled states and at the Fermi level depends much on the projection.", "These states are calculated without spin–orbit coupling, which would split In 5p."], "values": {"filled_shells": {"La 5d": {"electrons_per_atom": 2.2, "centre_eV": -2.63, "lower_mark_eV": -6.1, "upper_mark_eV": -0.5}, "La 4f": {"electrons_per_atom": 0.2, "centre_eV": -1.72, "lower_mark_eV": -3.6, "upper_mark_eV": -0.4}, "Rh 4d": {"electrons_per_atom": 8.5, "centre_eV": -2.22, "lower_mark_eV": -3.6, "upper_mark_eV": -1.1}, "In 5s": {"electrons_per_atom": 1.1, "centre_eV": -5.95, "lower_mark_eV": -7.9, "upper_mark_eV": -2.3}, "In 5p": {"electrons_per_atom": 2.1, "centre_eV": -2.73, "lower_mark_eV": -6.3, "upper_mark_eV": -0.6}}, "states_at_the_fermi_level_per_eV_per_atom": 0.4, "mean_states_per_eV_per_atom_in_ranges_from_the_fermi_level": {"−1.5 to 0 eV": 0.6, "−0.3 to 0 eV": 0.43, "0 to 0.3 eV": 0.42, "0 to 1.5 eV": 0.41}, "shares_at_the_fermi_level_percent": {"In 5p": 39, "Rh 4d": 23, "La 5d": 15, "Ca 3d": 7, "In 5s": 7, "La 4f": 2, "the rest": 8}, "states_at_the_fermi_level_per_eV_per_atom_of_its_element": {"Ca 3d": 0.23, "La 5d": 0.47, "La 4f": 0.06, "Rh 4d": 0.36, "In 5s": 0.056, "In 5p": 0.31}}, "structure": {"cell": {"a": 7.991, "b": 4.47, "c": 10.167}, "sites": [["Ca", "2a", 0, 0, 0], ["La", "2b", 0.5, 0, 0.1225], ["Rh", "2a", 0, 0, 0.2773], ["Rh", "2b", 0.5, 0, 0.858], ["In", "4c", 0.1935, 0, 0.7147], ["In", "4c", 0.2956, 0, 0.4136]], "relaxed_in": "r²SCAN", "starting_structure": "a calculated one from the Open Quantum Materials Database"}, "ground_state": {"method": "r²SCAN", "program": "our DFT code", "energy_above_hull_meV_per_atom": 0, "magnetic_order": "none"}, "notes_on_the_results": {"notes": ["Within 1.5 eV of the Fermi level the density of states, per eV and atom and averaged over about 0.1 eV, is highest (0.87) at −1.35 eV. Within 1.5 eV of the Fermi level it is lowest (0.31) at +1.35 eV."]}, "run_times": {"this_property": ["Our DFT code, r²SCAN single point with density of states, 2 runs (8 atoms, 405 k-points, 2,304-point k-mesh for the density of states): 45 to 65 s each on 16 vCPUs (AMD EPYC).", "Of these, the runs added for the analysis of the shells (methods run: r²SCAN) used 12 vCPU-minutes.", "Of these, the runs added for the analysis of the Fermi level (methods run: r²SCAN) used 17 vCPU-minutes.", "A calculation may also rest on runs that weren't added for it."]}}